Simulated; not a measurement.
{"series": "Core levels after adsorption of compounds of Al on bare Mo(110)", "what_changes": "the ligands", "about": "These values are gathered from the members' own records, and the series may have further members that aren't given here. A pair of members is compared in the methods that have both. The methods disagree on it if two put it in opposite orders, each by more than any stated margin, and it's otherwise too close to tell if one is within that margin. Signs are counted likewise. A percentage is null where the mean size is within the margin. Agreement between methods doesn't show that they're right.", "quantities": [{"quantity": "Al 2p3/2 binding energy from the Fermi level, in eV", "methods_and_checks": ["Plane-wave PAW DFT in VASP 6.6.1, as the difference of total energies with and without a core hole, corrected on a surface for the hole's periodic images. Each functional takes the same structure, which r²SCAN+rVV10 in our DFT code relaxed, mostly from a learned potential's proposal. Each element's binding energies are tied to one measured line, so the functionals' agreement on their size shows little, and it's their changes between members that test them. The runs have a frozen core, and on our test molecules r²SCAN's 2p shifts of Al, Si, P and S were on average 6 to 7% larger than all-electron PySCF's, by up to 0.6 eV, and some metals' were off by as large a share or more. A small shift whose initial- and final-state parts nearly cancel can be off by a larger one. A member with unlike atoms of an element gives the sort that its note names. Unless the quantity names an element, that atom can be of another element from one member to the next, as the one that binds comes first. Outside metals each face has its own zero, its vacuum level, so a change of binding energy between faces includes that of their potentials, and spectra wouldn't show it as it stands. Members can differ in their site and coverage, and their own records have the known errors."], "members": [{"member": "AlCl3", "note": "2p3/2 of Al in AlCl3, bonded to 3 Cl, and to 2 Mo of the surface; its sort is unchecked against measurements", "r²SCAN": 73.72, "RPBE": 73.66, "PBEsol": 73.6}, {"member": "AlMeCl2", "note": "2p3/2 of Al in AlMeCl2, bonded to C and 2 Cl, and to 2 Mo of the surface; its sort is unchecked against measurements", "r²SCAN": 73.21, "RPBE": 73.21, "PBEsol": 73.17}, {"member": "AlHMe2", "note": "2p3/2 of Al in AlHMe2, bonded to H and C, and to 3 Mo of the surface; its own record has a doubt; its sort is unchecked against measurements", "r²SCAN": 72.58, "RPBE": 72.64, "PBEsol": 72.61}, {"member": "AlMe2Cl", "note": "2p3/2 of Al in AlMe2Cl, bonded to 2 C and Cl, and to 3 Mo of the surface; its sort is unchecked against measurements", "r²SCAN": 72.8, "RPBE": 72.81, "PBEsol": 72.75}, {"member": "AlMe3", "note": "2p3/2 of Al in AlMe3, bonded to 3 C, and to 3 Mo of the surface; its sort is unchecked against measurements", "r²SCAN": 72.22, "RPBE": 72.25, "PBEsol": 72.2}, {"member": "AlH3(NMe3)", "note": "2p3/2 of Al in AlH3(NMe3), bonded to 3 H and N, and to 3 Mo of the surface; its sort is unchecked against measurements", "r²SCAN": 73.21, "RPBE": 73.25, "PBEsol": 73.15}, {"member": "AlMe2(OiPr)", "note": "2p3/2 of Al in AlMe2(OiPr), bonded to O and 2 C, and to 2 Mo of the surface; its sort is unchecked against measurements", "r²SCAN": 72.73, "RPBE": 72.77, "PBEsol": 72.71}, {"member": "AlEt3", "note": "2p3/2 of Al in AlEt3, bonded to 3 C, and to 3 Mo of the surface; its sort is unchecked against measurements", "r²SCAN": 71.99, "RPBE": 72.04, "PBEsol": 71.98}, {"member": "Al(NMe2)3", "note": "2p3/2 of Al in Al(NMe2)3, bonded to 3 N, and to 3 Mo of the surface; its sort is unchecked against measurements", "r²SCAN": 73.43, "RPBE": 73.42, "PBEsol": 73.31}], "agreement": {"margin": 0.1, "all methods": {"on_each_member's_sign": {"agree": 9, "disagree": 0}, "on_each_pair's_order": {"agree": 33, "disagree": 0, "too_close_to_tell": 3}}, "RPBE against r²SCAN": {"on_each_member's_sign": {"agree": 9, "disagree": 0}, "on_each_pair's_order": {"agree": 34, "disagree": 0, "too_close_to_tell": 2}, "mean_difference": 0.0178, "mean_absolute_difference_as_percent_of_the_mean_size": 0.0, "mean_absolute_difference_in_changes_between_members_as_percent_of_their_mean_size": 6.3}, "PBEsol against r²SCAN": {"on_each_member's_sign": {"agree": 9, "disagree": 0}, "on_each_pair's_order": {"agree": 33, "disagree": 0, "too_close_to_tell": 3}, "mean_difference": -0.0456, "mean_absolute_difference_as_percent_of_the_mean_size": 0.1, "mean_absolute_difference_in_changes_between_members_as_percent_of_their_mean_size": 8.5}}}, {"quantity": "shift of the named atom's line from the free molecule's, in eV", "methods_and_checks": ["Plane-wave PAW DFT in VASP 6.6.1, as the difference of total energies with and without a core hole, corrected on a surface for the hole's periodic images. Each functional takes the same structure, which r²SCAN+rVV10 in our DFT code relaxed, mostly from a learned potential's proposal. Each element's binding energies are tied to one measured line, so the functionals' agreement on their size shows little, and it's their changes between members that test them. The runs have a frozen core, and on our test molecules r²SCAN's 2p shifts of Al, Si, P and S were on average 6 to 7% larger than all-electron PySCF's, by up to 0.6 eV, and some metals' were off by as large a share or more. A small shift whose initial- and final-state parts nearly cancel can be off by a larger one. A member with unlike atoms of an element gives the sort that its note names. Unless the quantity names an element, that atom can be of another element from one member to the next, as the one that binds comes first. Outside metals each face has its own zero, its vacuum level, so a change of binding energy between faces includes that of their potentials, and spectra wouldn't show it as it stands. Members can differ in their site and coverage, and their own records have the known errors."], "members": [{"member": "AlCl3", "note": "2p3/2 of Al in AlCl3, bonded to 3 Cl, and to 2 Mo of the surface; counted from free AlCl3's Al bonded to 3 Cl; its sort is unchecked against measurements", "r²SCAN": -4.28, "RPBE": -4.28, "PBEsol": -4.06}, {"member": "AlMeCl2", "note": "2p3/2 of Al in AlMeCl2, bonded to C and 2 Cl, and to 2 Mo of the surface; counted from free AlMeCl2's Al bonded to C and 2 Cl; its sort is unchecked against measurements", "r²SCAN": -3.7, "RPBE": -3.7, "PBEsol": -3.48}, {"member": "AlHMe2", "note": "2p3/2 of Al in AlHMe2, bonded to H and C, and to 3 Mo of the surface; counted from free AlHMe2's Al bonded to H and 2 C; its own record has a doubt; its sort is unchecked against measurements", "r²SCAN": -2.59, "RPBE": -2.67, "PBEsol": -2.43}, {"member": "AlMe2Cl", "note": "2p3/2 of Al in AlMe2Cl, bonded to 2 C and Cl, and to 3 Mo of the surface; counted from free AlMe2Cl's Al bonded to 2 C and Cl; its sort is unchecked against measurements", "r²SCAN": -3.02, "RPBE": -3.08, "PBEsol": -2.88}, {"member": "AlMe3", "note": "2p3/2 of Al in AlMe3, bonded to 3 C, and to 3 Mo of the surface; counted from free AlMe3's Al bonded to 3 C; its sort is unchecked against measurements", "r²SCAN": -2.49, "RPBE": -2.58, "PBEsol": -2.38}, {"member": "AlH3(NMe3)", "note": "2p3/2 of Al in AlH3(NMe3), bonded to 3 H and N, and to 3 Mo of the surface; counted from free AlH3(NMe3)'s Al bonded to 3 H and N; its sort is unchecked against measurements", "r²SCAN": -0.64, "RPBE": -0.76, "PBEsol": -0.54}, {"member": "AlMe2(OiPr)", "note": "2p3/2 of Al in AlMe2(OiPr), bonded to O and 2 C, and to 2 Mo of the surface; counted from free AlMe2(OiPr)'s Al bonded to O and 2 C; its sort is unchecked against measurements", "r²SCAN": -2.07, "RPBE": -2.13, "PBEsol": -1.92}, {"member": "AlEt3", "note": "2p3/2 of Al in AlEt3, bonded to 3 C, and to 3 Mo of the surface; counted from free AlEt3's Al bonded to 3 C; its sort is unchecked against measurements", "r²SCAN": -2.29, "RPBE": -2.36, "PBEsol": -2.16}, {"member": "Al(NMe2)3", "note": "2p3/2 of Al in Al(NMe2)3, bonded to 3 N, and to 3 Mo of the surface; counted from free Al(NMe2)3's Al bonded to 3 N; its sort is unchecked against measurements", "r²SCAN": -0.61, "RPBE": -0.73, "PBEsol": -0.5}], "agreement": {"margin": 0.1, "all methods": {"on_each_member's_sign": {"agree": 9, "disagree": 0}, "on_each_pair's_order": {"agree": 34, "disagree": 0, "too_close_to_tell": 2}}, "RPBE against r²SCAN": {"on_each_member's_sign": {"agree": 9, "disagree": 0}, "on_each_pair's_order": {"agree": 34, "disagree": 0, "too_close_to_tell": 2}, "mean_difference": -0.0667, "mean_absolute_difference_as_percent_of_the_mean_size": 2.8, "mean_absolute_difference_in_changes_between_members_as_percent_of_their_mean_size": 3.5}, "PBEsol against r²SCAN": {"on_each_member's_sign": {"agree": 9, "disagree": 0}, "on_each_pair's_order": {"agree": 34, "disagree": 0, "too_close_to_tell": 2}, "mean_difference": 0.149, "mean_absolute_difference_as_percent_of_the_mean_size": 6.2, "mean_absolute_difference_in_changes_between_members_as_percent_of_their_mean_size": 3.6}}}, {"quantity": "Cl 2p3/2 binding energy from the Fermi level, in eV", "methods_and_checks": ["Plane-wave PAW DFT in VASP 6.6.1, as the difference of total energies with and without a core hole, corrected on a surface for the hole's periodic images. Each functional takes the same structure, which r²SCAN+rVV10 in our DFT code relaxed, mostly from a learned potential's proposal. Each element's binding energies are tied to one measured line, so the functionals' agreement on their size shows little, and it's their changes between members that test them. The runs have a frozen core, and on our test molecules r²SCAN's 2p shifts of Al, Si, P and S were on average 6 to 7% larger than all-electron PySCF's, by up to 0.6 eV, and some metals' were off by as large a share or more. A small shift whose initial- and final-state parts nearly cancel can be off by a larger one. A member with unlike atoms of an element gives the sort that its note names. Unless the quantity names an element, that atom can be of another element from one member to the next, as the one that binds comes first. Outside metals each face has its own zero, its vacuum level, so a change of binding energy between faces includes that of their potentials, and spectra wouldn't show it as it stands. Members can differ in their site and coverage, and their own records have the known errors."], "members": [{"member": "AlCl3", "note": "2p3/2 of Cl in AlCl3, bonded to Al, and to 2 Mo of the surface; its sort is unchecked against measurements", "r²SCAN": 199.32, "RPBE": 199.32, "PBEsol": 199.35}, {"member": "AlMeCl2", "note": "2p3/2 of Cl in AlMeCl2, bonded to Al, and to 2 Mo of the surface; its sort is unchecked against measurements", "r²SCAN": 199.33, "RPBE": 199.34, "PBEsol": 199.36}, {"member": "AlMe2Cl", "note": "2p3/2 of Cl in AlMe2Cl, bonded to Al, and to Mo of the surface; its sort is unchecked against measurements", "r²SCAN": 199.02, "RPBE": 199.02, "PBEsol": 199.02}], "agreement": {"margin": 0.1, "all methods": {"on_each_member's_sign": {"agree": 3, "disagree": 0}, "on_each_pair's_order": {"agree": 2, "disagree": 0, "too_close_to_tell": 1}}, "RPBE against r²SCAN": {"on_each_member's_sign": {"agree": 3, "disagree": 0}, "on_each_pair's_order": {"agree": 2, "disagree": 0, "too_close_to_tell": 1}, "mean_difference": 0.00333, "mean_absolute_difference_as_percent_of_the_mean_size": 0.0, "mean_absolute_difference_in_changes_between_members_as_percent_of_their_mean_size": 3.2}, "PBEsol against r²SCAN": {"on_each_member's_sign": {"agree": 3, "disagree": 0}, "on_each_pair's_order": {"agree": 2, "disagree": 0, "too_close_to_tell": 1}, "mean_difference": 0.02, "mean_absolute_difference_as_percent_of_the_mean_size": 0.0, "mean_absolute_difference_in_changes_between_members_as_percent_of_their_mean_size": 9.7}}}, {"quantity": "shift from the substrate's own line, of a surface atom that the species has changed, in eV", "methods_and_checks": ["Plane-wave PAW DFT in VASP 6.6.1, as the difference of total energies with and without a core hole, corrected on a surface for the hole's periodic images. Each functional takes the same structure, which r²SCAN+rVV10 in our DFT code relaxed, mostly from a learned potential's proposal. Each element's binding energies are tied to one measured line, so the functionals' agreement on their size shows little, and it's their changes between members that test them. The runs have a frozen core, and on our test molecules r²SCAN's 2p shifts of Al, Si, P and S were on average 6 to 7% larger than all-electron PySCF's, by up to 0.6 eV, and some metals' were off by as large a share or more. A small shift whose initial- and final-state parts nearly cancel can be off by a larger one. A member with unlike atoms of an element gives the sort that its note names. Unless the quantity names an element, that atom can be of another element from one member to the next, as the one that binds comes first. Outside metals each face has its own zero, its vacuum level, so a change of binding energy between faces includes that of their potentials, and spectra wouldn't show it as it stands. Members can differ in their site and coverage, and their own records have the known errors."], "members": [{"member": "AlCl3", "note": "3d5/2 of surface Mo bonded to 10 Mo, and to Cl and Al of the species; its sort is unchecked against measurements", "r²SCAN": 0.0, "RPBE": -0.03, "PBEsol": -0.02}, {"member": "AlMeCl2", "note": "3d5/2 of surface Mo bonded to 10 Mo, and to Cl and Al of the species; its sort is unchecked against measurements", "r²SCAN": 0.0, "RPBE": -0.03, "PBEsol": -0.02}, {"member": "AlHMe2", "note": "3d5/2 of surface Mo bonded to 10 Mo, and to C and Al of the species; its own record has a doubt; its sort is unchecked against measurements", "r²SCAN": -0.25, "RPBE": -0.25, "PBEsol": -0.25}, {"member": "AlMe2Cl", "note": "3d5/2 of surface Mo bonded to 10 Mo, and to Cl and Al of the species; its sort is unchecked against measurements", "r²SCAN": -0.2, "RPBE": -0.2, "PBEsol": -0.2}, {"member": "AlMe3", "note": "3d5/2 of surface Mo bonded to 10 Mo, and to C and Al of the species; its sort is unchecked against measurements", "r²SCAN": -0.14, "RPBE": -0.16, "PBEsol": -0.15}, {"member": "AlH3(NMe3)", "note": "3d5/2 of surface Mo bonded to H and 10 Mo, and to Al of the species; its sort is unchecked against measurements", "r²SCAN": -0.27, "RPBE": -0.27, "PBEsol": -0.28}, {"member": "AlMe2(OiPr)", "note": "3d5/2 of surface Mo bonded to 10 Mo, and to O of the species; its sort is unchecked against measurements", "r²SCAN": -0.08, "RPBE": -0.09, "PBEsol": -0.08}, {"member": "AlEt3", "note": "3d5/2 of surface Mo bonded to H and 10 Mo, and to C and Al of the species; its sort is unchecked against measurements", "r²SCAN": -0.11, "RPBE": -0.13, "PBEsol": -0.12}, {"member": "Al(NMe2)3", "note": "3d5/2 of surface Mo bonded to 10 Mo, and to N and Al of the species; its sort is unchecked against measurements", "r²SCAN": -0.09, "RPBE": -0.11, "PBEsol": -0.1}], "agreement": {"margin": 0.1, "all methods": {"on_each_member's_sign": {"agree": 5, "disagree": 0, "too_close_to_tell": 4}, "on_each_pair's_order": {"agree": 16, "disagree": 0, "too_close_to_tell": 20}}, "RPBE against r²SCAN": {"on_each_member's_sign": {"agree": 5, "disagree": 0, "too_close_to_tell": 4}, "on_each_pair's_order": {"agree": 16, "disagree": 0, "too_close_to_tell": 20}, "mean_difference": -0.0144, "mean_absolute_difference_as_percent_of_the_mean_size": 11.4, "mean_absolute_difference_in_changes_between_members_as_percent_of_their_mean_size": 12.3}, "PBEsol against r²SCAN": {"on_each_member's_sign": {"agree": 5, "disagree": 0, "too_close_to_tell": 4}, "on_each_pair's_order": {"agree": 16, "disagree": 0, "too_close_to_tell": 20}, "mean_difference": -0.00889, "mean_absolute_difference_as_percent_of_the_mean_size": 7.0, "mean_absolute_difference_in_changes_between_members_as_percent_of_their_mean_size": 7.5}}}, {"quantity": "C 1s binding energy from the Fermi level, in eV", "methods_and_checks": ["Plane-wave PAW DFT in VASP 6.6.1, as the difference of total energies with and without a core hole, corrected on a surface for the hole's periodic images. Each functional takes the same structure, which r²SCAN+rVV10 in our DFT code relaxed, mostly from a learned potential's proposal. Each element's binding energies are tied to one measured line, so the functionals' agreement on their size shows little, and it's their changes between members that test them. The runs have a frozen core, and on our test molecules r²SCAN's 2p shifts of Al, Si, P and S were on average 6 to 7% larger than all-electron PySCF's, by up to 0.6 eV, and some metals' were off by as large a share or more. A small shift whose initial- and final-state parts nearly cancel can be off by a larger one. A member with unlike atoms of an element gives the sort that its note names. Unless the quantity names an element, that atom can be of another element from one member to the next, as the one that binds comes first. Outside metals each face has its own zero, its vacuum level, so a change of binding energy between faces includes that of their potentials, and spectra wouldn't show it as it stands. Members can differ in their site and coverage, and their own records have the known errors."], "members": [{"member": "AlMeCl2", "note": "1s of C in AlMeCl2, bonded to 3 H and Al; its own record has a doubt; its sort is unchecked against measurements", "r²SCAN": 283.34, "RPBE": 283.43, "PBEsol": 283.42}, {"member": "AlHMe2", "note": "1s of C in AlHMe2, bonded to 3 H, and to 2 Mo of the surface; its own record has a doubt; its sort is unchecked against measurements", "r²SCAN": 284.06, "RPBE": 284.12, "PBEsol": 284.17}, {"member": "AlMe2Cl", "note": "1s of C in AlMe2Cl, bonded to 3 H and Al; its sort is unchecked against measurements", "r²SCAN": 283.47, "RPBE": 283.52, "PBEsol": 283.55}, {"member": "AlMe3", "note": "1s of C in AlMe3, bonded to 3 H and Al, and to Mo of the surface; its sort is unchecked against measurements", "r²SCAN": 283.46, "RPBE": 283.51, "PBEsol": 283.53}, {"member": "AlH3(NMe3)", "note": "1s of C in AlH3(NMe3), bonded to 3 H and N; its own record has a doubt; its sort is unchecked against measurements. With a hole in every cell the work function is under 2 eV, so the species probably draws too many electrons.", "r²SCAN": 287.57, "RPBE": 287.45, "PBEsol": 287.39}, {"member": "AlMe2(OiPr)", "note": "1s of C in AlMe2(OiPr), bonded to 3 H and Al, and to Mo of the surface; its sort is unchecked against measurements", "r²SCAN": 283.52, "RPBE": 283.56, "PBEsol": 283.59}, {"member": "AlEt3", "note": "1s of C in AlEt3, bonded to 2 H, C and Al, and to Mo of the surface; its sort is unchecked against measurements", "r²SCAN": 283.58, "RPBE": 283.62, "PBEsol": 283.68}, {"member": "Al(NMe2)3", "note": "1s of C in Al(NMe2)3, bonded to 3 H and N; its sort is unchecked against measurements", "r²SCAN": 285.69, "RPBE": 285.61, "PBEsol": 285.56}], "agreement": {"margin": 0.1, "all methods": {"on_each_member's_sign": {"agree": 8, "disagree": 0}, "on_each_pair's_order": {"agree": 21, "disagree": 0, "too_close_to_tell": 7}}, "RPBE against r²SCAN": {"on_each_member's_sign": {"agree": 8, "disagree": 0}, "on_each_pair's_order": {"agree": 21, "disagree": 0, "too_close_to_tell": 7}, "mean_difference": 0.0163, "mean_absolute_difference_as_percent_of_the_mean_size": 0.0, "mean_absolute_difference_in_changes_between_members_as_percent_of_their_mean_size": 5.2}, "PBEsol against r²SCAN": {"on_each_member's_sign": {"agree": 8, "disagree": 0}, "on_each_pair's_order": {"agree": 24, "disagree": 0, "too_close_to_tell": 4}, "mean_difference": 0.025, "mean_absolute_difference_as_percent_of_the_mean_size": 0.0, "mean_absolute_difference_in_changes_between_members_as_percent_of_their_mean_size": 7.6}}}, {"quantity": "N 1s binding energy from the Fermi level, in eV", "methods_and_checks": ["Plane-wave PAW DFT in VASP 6.6.1, as the difference of total energies with and without a core hole, corrected on a surface for the hole's periodic images. Each functional takes the same structure, which r²SCAN+rVV10 in our DFT code relaxed, mostly from a learned potential's proposal. Each element's binding energies are tied to one measured line, so the functionals' agreement on their size shows little, and it's their changes between members that test them. The runs have a frozen core, and on our test molecules r²SCAN's 2p shifts of Al, Si, P and S were on average 6 to 7% larger than all-electron PySCF's, by up to 0.6 eV, and some metals' were off by as large a share or more. A small shift whose initial- and final-state parts nearly cancel can be off by a larger one. A member with unlike atoms of an element gives the sort that its note names. Unless the quantity names an element, that atom can be of another element from one member to the next, as the one that binds comes first. Outside metals each face has its own zero, its vacuum level, so a change of binding energy between faces includes that of their potentials, and spectra wouldn't show it as it stands. Members can differ in their site and coverage, and their own records have the known errors."], "members": [{"member": "AlH3(NMe3)", "note": "1s of N in AlH3(NMe3), bonded to 3 C and Al; its own record has a doubt; its sort is unchecked against measurements. With a hole in every cell the work function is under 2 eV, so the species probably draws too many electrons.", "r²SCAN": 402.11, "RPBE": 402.12, "PBEsol": 402.13}, {"member": "Al(NMe2)3", "note": "1s of N in Al(NMe2)3, bonded to 2 C and Al, and to Mo of the surface; its sort is unchecked against measurements", "r²SCAN": 398.83, "RPBE": 398.82, "PBEsol": 398.95}], "agreement": {"margin": 0.1, "all methods": {"on_each_member's_sign": {"agree": 2, "disagree": 0}, "on_each_pair's_order": {"agree": 1, "disagree": 0}}, "RPBE against r²SCAN": {"on_each_member's_sign": {"agree": 2, "disagree": 0}, "on_each_pair's_order": {"agree": 1, "disagree": 0}, "mean_difference": 0.0, "mean_absolute_difference_as_percent_of_the_mean_size": 0.0, "mean_absolute_difference_in_changes_between_members_as_percent_of_their_mean_size": 0.6}, "PBEsol against r²SCAN": {"on_each_member's_sign": {"agree": 2, "disagree": 0}, "on_each_pair's_order": {"agree": 1, "disagree": 0}, "mean_difference": 0.07, "mean_absolute_difference_as_percent_of_the_mean_size": 0.0, "mean_absolute_difference_in_changes_between_members_as_percent_of_their_mean_size": 3.0}}}]}